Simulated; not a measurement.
{"formula": "Lu3Ni5O12", "space_group": "Ia-3d", "property": "orbital make-up of the electronic states", "method": {"name": "r²SCAN+U (U = 2.4 eV on Ni), with Löwdin's projections of the states", "program": "our DFT code", "known_error": "In our tests on eleven compounds of Cr to Ni, VASP's U, which acts on other orbitals than our DFT code's, gave the d states 1 to 9 points more of the valence edge, in one made the lowest empty state another band's, and moved the d states' centre up by up to 0.4 eV and the anion's p down by up to 0.6 in the five where those were compared, while another choice of orbitals often changes a share by 10 to 60% of itself."}, "notes": ["Our DFT code projects the states on free atoms' orbitals, made orthogonal by Löwdin's method, and our own script averages over energy, so counts and shares are approximate.", "A shell's centre is the mean energy of the middle 80% of its filled states, over all its element's atoms, and its marks are the means around their 10% and 90% points. Its count includes its share of the bonds, so a formally empty shell has one too.", "What a shell has below the lowest energy that is counted, as in the 2s bands of N, O and F, is left out, so its count can be short.", "Energies are from the valence-band top, and states are counted down to −12 eV. A shell may have gaps between its marks, so its centre is a mean and needn't be a level. Weight in a distant band can pull a mark far out, and the centre too.", "The U lowers the filled states of the shell that it acts on and raises the empty ones, so these figures depend on its size.", "The shares of the highest filled and the lowest empty state are means over any states that are degenerate with them. Those within 0.3 eV can differ, since a flatter band nearby can outweigh that state.", "The rest of the states lies in shells that aren't named, such as most elements' outer s, or in no orbital, as between the atoms. Most metals' empty p shells aren't projected on, so their neighbours' counts and shares take in part of that weight.", "The d shell of Lu is wide enough to take in part of the neighbours' states, so its weight in the filled states can be too high.", "r²SCAN puts Lu's filled 4f levels too high, so their centre is too shallow.", "These states are calculated without spin–orbit coupling, which would split Lu 4f.", "The remaining notes are on the crystal's structure and ground state.", "In our tests on oxides of divalent Mn or Ni, the gap in r²SCAN with a U was mostly too narrow, by up to 1.8 eV.", "r²SCAN+U can choose the wrong magnetic order, or give one to a crystal that really has none."], "caution": "The crystal's structure or ground state is in some doubt; see the notes after the results.", "structure": {"cell": {"a": 12.072}, "sites": [["Lu", "24c", 0.125, 0, 0.25], ["Ni", "16a", 0, 0, 0], ["Ni", "24d", 0.375, 0, 0.25], ["O", "96h", 0.0256, 0.0568, 0.6497]], "relaxed_in": "r²SCAN+U (U = 2.4 eV on Ni)", "starting_structure": "a calculated one from the Alexandria database"}, "values": {"filled_shells": {"Lu 5d": {"electrons_per_atom": 1.1, "centre_eV": -3.68, "lower_mark_eV": -6.1, "upper_mark_eV": -1.4}, "Lu 4f": {"electrons_per_atom": 14.0, "centre_eV": -2.5, "lower_mark_eV": -2.9, "upper_mark_eV": -2.0}, "Ni 3d": {"electrons_per_atom": 8.0, "centre_eV": -4.09, "lower_mark_eV": -6.6, "upper_mark_eV": -1.4}, "O 2p": {"electrons_per_atom": 5.0, "centre_eV": -3.11, "lower_mark_eV": -5.8, "upper_mark_eV": -0.9}}, "shares_within_0.3_eV_of_the_valence_band_top_percent": {"O 2p": 62, "Ni 3d": 31, "Lu 5d": 2, "Lu 4f": 1, "the rest": 4}, "shares_within_0.3_eV_of_the_conduction_band_bottom_percent": {"Ni 3d": 49, "O 2p": 44, "Lu 5d": 2, "the rest": 5}, "shares_of_the_highest_filled_state_percent": {"O 2p": 64, "Ni 3d": 30, "Lu 5d": 2, "Lu 4f": 1, "the rest": 4}, "shares_of_the_lowest_empty_state_percent": {"Ni 3d": 50, "O 2p": 43, "Lu 5d": 2, "Lu 4f": 1, "the rest": 5}}, "ground_state": {"method": "r²SCAN+U", "program": "our DFT code", "energy_above_hull_meV_per_atom": 116, "magnetic_order": "antiferromagnetic", "kind_of_order_is_decided_in_this_method": false}, "notes_on_the_results": {"notes": ["The remaining notes are on the crystal's structure and ground state.", "The magnetic order is undecided, since the order that was lowest in rougher runs has no final run on this structure.", "The pattern of the opposed spins is in doubt, since the order that was lowest in rougher runs seems to lack a change of structure by which the ground state gained.", "In its magnetic order, a distortion strains the crystal by up to 0.2% and shifts atoms by up to 0.09 Å, which is averaged out in the structure that is given.", "The electrons with a U may settle in several states, and this is the lowest that a search found in this cell."]}, "run_times": {"this_property": ["Our DFT code, r²SCAN+U single point with density of states (80 atoms, 4×4×4 k-mesh, 7×7×7 k-mesh for the density of states, spin-polarised): 26 min on 32 vCPUs (Intel Xeon)."]}}